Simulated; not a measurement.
{"formula": "YAgF4", "space_group": "P4/mmm", "property": "relaxed structure and formation energy", "method": {"name": "r²SCAN", "program": "dft", "known_error": "On oxides and halides in our tests, it missed measured formation enthalpies by 0.07 eV per atom and volumes by 1% on average. Its competing phases and elements may have used any of our builds. Put on one zero, their energies agreed within 0.13 meV per atom in nine of ten, but about one magnetic run in fifty ended in another state."}, "notes": ["The hull is built from a list of measured and predicted phases of these elements, in the same method. Most of those were relaxed by a learned potential and then loosely by DFT, which in a few left the potential's cell as it was.", "In our tests the cohesive energies of 22 transition metals missed by 0.4 eV per atom on average, and a compound carries its elements' errors in proportion.", "The formation energy is relative to fcc Ag, hcp Y (ferromagnetic in r²SCAN, unlike the real metal; the moments lower that metal by about 40 meV per Y atom) and F₂ molecules.", "r²SCAN puts Cu's and Ag's filled d levels too high, so such a compound's gap is typically 1 to 2 eV too narrow, and can close."], "caution": "Some of these results are doubtful; see the notes after them.", "structure": {"cell": {"a": 3.817, "c": 5.851}, "sites": [["Ag", "1a", 0, 0, 0], ["Y", "1d", 0.5, 0.5, 0.5], ["F", "4i", 0, 0.5, 0.2852]], "relaxed_in": "r²SCAN", "before_relaxation": {"source": "a calculated one, made by putting other elements into a structure from the Materials Project or the Crystallography Open Database and relaxing it with the learned potential PET-OMat", "space_group": "P4/mmm", "cell": {"a": 3.856, "c": 5.97}, "sites": [["Ag", "1a", 0, 0, 0], ["Y", "1d", 0.5, 0.5, 0.5], ["F", "4i", 0, 0.5, 0.2883]]}}, "values": {"formation_energy_eV_per_atom": -3.343, "energy_above_hull_meV_per_atom": 43, "cohesive_energy_eV_per_atom": 5.09, "band_gap_eV": 3.18, "gap_is_direct": false, "least_direct_gap_eV": 3.2, "density_g_per_cm3": 5.31, "volume_Å3_per_atom": 14.21, "magnetic_order": "none", "dimensions_of_bonding": 3, "is_polar": false, "nearest_neighbours_Å": {"Y–F": 2.29, "Ag–F": 2.54}, "neighbours": {"Ag": "8 F at 2.54 Å [distorted AgF₈ cube]", "Y": "8 F at 2.29 Å [YF₈ cube]", "F": "2 Y at 2.29 Å (113° apart) and 2 Ag at 2.54 Å"}, "shortest_distances_of_other_pairs_Å": {"Ag–Ag": 3.82, "Y–Y": 3.82, "Ag–Y": 3.98}, "lowest_mixture_of_other_formulas": [{"formula": "YF3", "space_group": "Pnma", "share_of_atoms": 0.667, "formation_energy_eV_per_atom": -4.486, "structure_is_from": "the Materials Project"}, {"formula": "AgF", "space_group": "P6_3/mmc", "share_of_atoms": 0.333, "formation_energy_eV_per_atom": -1.159, "structure_is_from": "our own calculations"}], "energy_above_that_mixture_meV_per_atom": 34}, "notes_on_the_results": {"notes": ["A learned potential took the relaxation's first steps, and DFT finished it. Its relaxation looked for no distortion of lower symmetry, except any that an order of spins or orbitals brings. A separate calculation of its harmonic phonons, in the same method, gave an imaginary mode. That may mean that the crystal would distort at 0 K. These values are for the structure as given.", "Through its 8 F, Ag shares edges with 4 Ag and 8 Y. Through its 8 F, Y shares edges with 8 Ag and 4 Y.", "The crystal lies 43 meV per atom above another structure of this formula, one built by analogy with a form of KGdF₄, in space group Pnma. That structure has a formation energy of −3.386 eV per atom and 13.0 Å³ per atom, and is listed with 24 atoms in its primitive cell. On its own mesh of k-points, that structure's gap is 2.9 eV in r²SCAN.", "The AgF in the mixture lies 20 meV per atom below a measured form, which is in space group Fm-3m (COD 9008598).", "No moments survive from a start with parallel spins.", "The band gap is indirect, from a point near k = (0.21, 0.15, 0) to Γ. The least direct gap lies at Γ. Here k is in the reciprocal axes of the conventional cell."]}, "run_times": {"relaxation_and_ground_state": ["The learned potential PET-MAD, first guess at the structure, which DFT may not use (6 atoms): 11 s on 4 vCPUs (AMD EPYC).", "r²SCAN single point (6 atoms, 100 k-points, spin-polarised): 7 s on 4 vCPUs (AMD EPYC).", "r²SCAN relaxation, 2 runs (6 atoms): 7 s (100 k-points, 6 steps) and 11 s (490 k-points, 2 steps) on 4 vCPUs (AMD EPYC).", "r²SCAN single point with band energies, 2 runs (6 atoms, 100 k-points): 4 s (bands at 89 k-points) and 7 s (bands at 17 k-points) on 4 vCPUs (AMD EPYC).", "Together these used 3.1 vCPU-minutes."]}}